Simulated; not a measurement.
{"formula": "C2H8Cl2MnN4O2", "space_group": "Iba2", "property": "magnetocrystalline anisotropy and orbital moments", "method": {"name": "r²SCAN with spin–orbit coupling, in the projected form, by second variation, without the spins' canting", "program": "dft", "known_error": "On insulators with first-row d³ or high-spin d⁵ ions in our tests, it missed the measured anisotropy by up to 0.35 meV per magnetic atom. On eight of those in the DFT code, second variation missed by up to 0.13 meV, which was half of that crystal's measured value, and gave the wrong sign for one with a tiny anisotropy. r²SCAN has no unique form for spins that can tilt. On 60 random magnets with small cells, in the DFT code but with older PAW data and coarser k-meshes, the spin–orbit part in its multicollinear form, which we trust less, differed from the projected form's by a median of 21%, and had the other sign for 6."}, "notes": ["These values belong to the calculated collinear order, which may well not be the real one, and another order would have others.", "The anisotropy is for 0 K, and includes the dipolar energy. We haven't tested the orbital moments against measurements.", "The remaining notes are on the crystal's structure and ground state.", "Without a U, the gap in r²SCAN+rVV10 of a compound with moments on an open d shell can be several times too narrow.", "r²SCAN+rVV10 can choose the wrong magnetic order, or give one to a crystal that really has none."], "caution": "Some of these results are doubtful; see the notes after them.", "structure": {"cell": {"a": 8.901, "b": 12.64, "c": 7.122}, "sites": [["Mn", "4a", 0, 0, 0.0004], ["C", "8c", 0.0717, 0.2411, 0.0105], ["O", "8c", 0.0207, 0.165, 0.5097], ["N", "8c", 0.0352, 0.3323, 0.0955], ["N", "8c", 0.2034, 0.2344, 0.9213], ["H", "8c", 0.0645, 0.3377, 0.6622], ["H", "8c", 0.1064, 0.3947, 0.0983], ["H", "8c", 0.2294, 0.1629, 0.866], ["H", "8c", 0.2117, 0.2133, 0.4453], ["Cl", "8c", 0.2076, 0.0108, 0.2486]], "relaxed_in": "r²SCAN+rVV10", "starting_structure": "a measured one from the Crystallography Open Database"}, "values": {"anisotropy_constant_MJ_per_m3": 0.073, "anisotropy_energy_meV_per_magnetic_atom": 0.091, "easy_axis": "b", "hard_axis": "c", "direction_is_clear_of_the_known_error": false, "orbital_moments_μB": {"spins along b": {"Mn": 0.004}, "spins along a": {"Mn": 0.003}}}, "ground_state": {"method": "r²SCAN+rVV10", "program": "dft", "energy_above_hull_meV_per_atom": 25, "magnetic_order": "antiferromagnetic"}, "notes_on_the_results": {"notes": ["In the calculated order, spins are opposed in all of the Mn–Mn pairs at 3.56 Å. The real crystal's pattern can be another.", "Spin–orbit coupling is added to the collinear state by second variation. In r²SCAN the spin moments within atomic spheres are Mn ±4.14 μB. Without spin–orbit coupling, and on a rough k-mesh, the gap is about 3.6 eV.", "The easiest direction comes out as b. Spins along a cost 0.091 meV per magnetic atom more, and along c, the hardest, 0.168. The barrier between the first two is K = 0.073 MJ/m³. In our tests on insulators semilocal functionals have missed by as much as this K, so which direction is easiest is in some doubt.", "In meV per magnetic atom, the energy along a less that along b is made of +0.075 from spin–orbit coupling in second variation and +0.017 from the dipolar fields between the atoms (without a sample's shape). Half the change in each element's spin–orbit energy is Mn +0.053, C +0.000, O −0.008, N +0.001, H +0.000, Cl +0.029. That splits what two elements cause together equally between them, and would add up to the first part if second order were exact.", "Orbital moments are means over a site's atoms, projected on orthogonalised (Löwdin) atomic orbitals, in second variation, and positive where parallel to the atom's spin.", "The dipolar part is summed over the spin density of the run without spin–orbit coupling. It leaves out each atom's field on itself, taking an atom to be all the points that lie nearest to it. With touching spheres as the atoms, it would be −0.002 meV per magnetic atom, in place of +0.017.", "In its projected form, r²SCAN sees the spin density only along the direction that is being tested, so a tilt of the spins away from that direction has no exchange field. Symmetry lets the spins cant when they lie along some of these directions. The projected form leaves out the energy of that canting, which can exceed the whole anisotropy, and reverse its sign. Second variation in the multicollinear form, which includes canting but can also give an ion a false anisotropy, above all one of spin ½, would make the whole energy along a less that along b +0.109 meV per magnetic atom, in place of +0.091.", "The finest k-mesh has 256 points, with a smearing of 0.05 eV. The directions are compared by their free energies at that smearing. The PAW data and the cutoff, of 594 eV, are the defaults of the DFT code.", "The remaining notes are on the crystal's structure and ground state.", "Its volume ends 5% smaller than in the measured structure from which it began. The calculation leaves out thermal and zero-point expansion."]}, "run_times": {"this_property": ["r²SCAN single point (38 atoms, 32 k-points, spin-polarised): 47 s on 4 vCPUs (Intel Xeon).", "NumPy and SciPy, dipolar sum over the spin density: 51 s on 4 vCPUs (Intel Xeon).", "r²SCAN single point with force-theorem magnetic anisotropy, continued from the converged state, 3 runs (38 atoms, 32 k-points, spin-polarised): from 2.2 min to 7.4 min (256-point k-mesh for the non-self-consistent bands) on 4 vCPUs (Intel Xeon), summing to 17 min.", "Together these used 73 vCPU-minutes."]}}